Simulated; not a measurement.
{"series": "A free film of a compound in the phase polar orthorhombic (Pca2₁) with (011) faces, 8 layers of cations thick, in a 1×2 cell, at its crystal's own lattice, with 1 × (O²⁻ added on the polarisation's positive face and O²⁻ taken off on its negative one) in the cell", "what_changes": "the compound", "about": "These values are gathered from the members' own records, and the series may have further members that aren't given here. A pair of members is compared in the methods that have both. The methods disagree on it if two put it in opposite orders, each by more than any stated margin, and it's otherwise too close to tell if one is within that margin. Signs are counted likewise. A percentage is null where the mean size is within the margin. Agreement between methods doesn't show that they're right.", "quantities": [{"quantity": "the mean surface energy of its two faces, in J/m²", "methods_and_checks": ["Single points, in VASP unless another code is named, on r²SCAN+rVV10 structures that the learned potential PET-MAD searched, at 0 K with static nuclei. One-shot HSE06 is HSE06's energy and levels on r²SCAN+rVV10's orbitals, without self-consistency. It hasn't been checked against measurements. A search with twice the effort, from another seed, found a lower form, by over 0.02 J/m², in 3 of 34 films with an ending or moved ions that keep their phase. The largest gain was 0.09 J/m², or 8% of their mean surface energy. The records give the forms so found, but a film with no such start may have missed as much."], "members": [{"member": "HfO2", "note": "The bare film that its change counts from is only metastable, 0.36 J/m² over one that has left the phase, in r²SCAN+rVV10.", "r²SCAN+rVV10": 1.984, "r²SCAN": 1.731, "PBEsol": 1.607, "LDA": 1.84, "one-shot HSE06": 1.594}, {"member": "ZrO2", "note": "The bare film that its change counts from is only metastable, 0.37 J/m² over one that has left the phase, in r²SCAN+rVV10.", "r²SCAN+rVV10": 1.783, "r²SCAN": 1.551, "PBEsol": 1.455, "LDA": 1.686, "one-shot HSE06": 1.46}, {"member": "Hf0.5Zr0.5O2", "note": "The bare film that its change counts from is only metastable, 0.35 J/m² over one that has left the phase, in r²SCAN+rVV10.", "r²SCAN+rVV10": 1.878, "r²SCAN": 1.637, "PBEsol": 1.526, "LDA": 1.757, "one-shot HSE06": 1.522}], "agreement": {"margin": 0.02, "all methods": {"on_each_member's_sign": {"agree": 3, "disagree": 0}, "on_each_pair's_order": {"agree": 3, "disagree": 0}}, "r²SCAN against r²SCAN+rVV10": {"on_each_member's_sign": {"agree": 3, "disagree": 0}, "on_each_pair's_order": {"agree": 3, "disagree": 0}, "mean_difference": -0.242, "mean_absolute_difference_as_percent_of_the_mean_size": 12.9, "mean_absolute_difference_in_changes_between_members_as_percent_of_their_mean_size": 10.4}, "PBEsol against r²SCAN+rVV10": {"on_each_member's_sign": {"agree": 3, "disagree": 0}, "on_each_pair's_order": {"agree": 3, "disagree": 0}, "mean_difference": -0.352, "mean_absolute_difference_as_percent_of_the_mean_size": 18.7, "mean_absolute_difference_in_changes_between_members_as_percent_of_their_mean_size": 24.4}, "LDA against r²SCAN+rVV10": {"on_each_member's_sign": {"agree": 3, "disagree": 0}, "on_each_pair's_order": {"agree": 3, "disagree": 0}, "mean_difference": -0.121, "mean_absolute_difference_as_percent_of_the_mean_size": 6.4, "mean_absolute_difference_in_changes_between_members_as_percent_of_their_mean_size": 23.4}, "one-shot HSE06 against r²SCAN+rVV10": {"on_each_member's_sign": {"agree": 3, "disagree": 0}, "on_each_pair's_order": {"agree": 3, "disagree": 0}, "mean_difference": -0.356, "mean_absolute_difference_as_percent_of_the_mean_size": 18.9, "mean_absolute_difference_in_changes_between_members_as_percent_of_their_mean_size": 33.3}}}, {"quantity": "the film's energy over the compound's usual crystal, in meV per cation", "methods_and_checks": ["Single points, in VASP unless another code is named, on r²SCAN+rVV10 structures that the learned potential PET-MAD searched, at 0 K with static nuclei. One-shot HSE06 is HSE06's energy and levels on r²SCAN+rVV10's orbitals, without self-consistency. It hasn't been checked against measurements. A search with twice the effort, from another seed, found a lower form, by over 0.02 J/m², in 3 of 34 films with an ending or moved ions that keep their phase. The largest gain was 0.09 J/m², or 8% of their mean surface energy. The records give the forms so found, but a film with no such start may have missed as much."], "members": [{"member": "HfO2", "note": "The bare film that its change counts from is only metastable, 0.36 J/m² over one that has left the phase, in r²SCAN+rVV10.", "r²SCAN+rVV10": 619.6, "r²SCAN": 563.3, "PBEsol": 525.6, "LDA": 581.8, "one-shot HSE06": 533.7}, {"member": "ZrO2", "note": "The bare film that its change counts from is only metastable, 0.37 J/m² over one that has left the phase, in r²SCAN+rVV10.", "r²SCAN+rVV10": 561.0, "r²SCAN": 507.9, "PBEsol": 481.7, "LDA": 537.9, "one-shot HSE06": 493.4}, {"member": "Hf0.5Zr0.5O2", "note": "The bare film that its change counts from is only metastable, 0.35 J/m² over one that has left the phase, in r²SCAN+rVV10.", "r²SCAN+rVV10": 587.8, "r²SCAN": 533.2, "PBEsol": 501.5, "LDA": 557.2, "one-shot HSE06": 511.2}], "agreement": {"margin": 3.0, "all methods": {"on_each_member's_sign": {"agree": 3, "disagree": 0}, "on_each_pair's_order": {"agree": 3, "disagree": 0}}, "r²SCAN against r²SCAN+rVV10": {"on_each_member's_sign": {"agree": 3, "disagree": 0}, "on_each_pair's_order": {"agree": 3, "disagree": 0}, "mean_difference": -54.7, "mean_absolute_difference_as_percent_of_the_mean_size": 9.3, "mean_absolute_difference_in_changes_between_members_as_percent_of_their_mean_size": 5.5}, "PBEsol against r²SCAN+rVV10": {"on_each_member's_sign": {"agree": 3, "disagree": 0}, "on_each_pair's_order": {"agree": 3, "disagree": 0}, "mean_difference": -86.5, "mean_absolute_difference_as_percent_of_the_mean_size": 14.7, "mean_absolute_difference_in_changes_between_members_as_percent_of_their_mean_size": 25.1}, "LDA against r²SCAN+rVV10": {"on_each_member's_sign": {"agree": 3, "disagree": 0}, "on_each_pair's_order": {"agree": 3, "disagree": 0}, "mean_difference": -30.5, "mean_absolute_difference_as_percent_of_the_mean_size": 5.2, "mean_absolute_difference_in_changes_between_members_as_percent_of_their_mean_size": 25.1}, "one-shot HSE06 against r²SCAN+rVV10": {"on_each_member's_sign": {"agree": 3, "disagree": 0}, "on_each_pair's_order": {"agree": 3, "disagree": 0}, "mean_difference": -76.7, "mean_absolute_difference_as_percent_of_the_mean_size": 13.0, "mean_absolute_difference_in_changes_between_members_as_percent_of_their_mean_size": 31.2}}}, {"quantity": "the film's gap, in eV", "methods_and_checks": ["Single points, in VASP unless another code is named, on r²SCAN+rVV10 structures that the learned potential PET-MAD searched, at 0 K with static nuclei. One-shot HSE06 is HSE06's energy and levels on r²SCAN+rVV10's orbitals, without self-consistency. The crystals' ionisation energies in HSE06, one-shot or self-consistent, against 9 from photoemission on oxides and GaN: 7% off on average (our mark is 10%), and 3 are too large in size; the changes between them are 71% off (mark 50%), and 24 of 27 go the right way. This missed our marks. A search with twice the effort, from another seed, found a lower form, by over 0.02 J/m², in 3 of 34 films with an ending or moved ions that keep their phase. The largest gain was 0.09 J/m², or 8% of their mean surface energy. The records give the forms so found, but a film with no such start may have missed as much. One-shot gaps are wider than self-consistent ones by 10% in TiO2, 32% in CeO2, and within 5% of them in our other compounds that had both."], "members": [{"member": "HfO2", "note": "The bare film that its change counts from is only metastable, 0.36 J/m² over one that has left the phase, in r²SCAN+rVV10.", "r²SCAN+rVV10": 3.37, "one-shot HSE06": 4.47}, {"member": "ZrO2", "note": "The bare film that its change counts from is only metastable, 0.37 J/m² over one that has left the phase, in r²SCAN+rVV10.", "r²SCAN+rVV10": 3.28, "one-shot HSE06": 4.45}, {"member": "Hf0.5Zr0.5O2", "note": "The bare film that its change counts from is only metastable, 0.35 J/m² over one that has left the phase, in r²SCAN+rVV10.", "r²SCAN+rVV10": 3.32, "one-shot HSE06": 4.49}], "agreement": {"margin": 0.05, "one-shot HSE06 against r²SCAN+rVV10": {"on_each_member's_sign": {"agree": 3, "disagree": 0}, "on_each_pair's_order": {"agree": 0, "disagree": 0, "too_close_to_tell": 3}, "mean_difference": 1.15, "mean_absolute_difference_as_percent_of_the_mean_size": 34.5, "mean_absolute_difference_in_changes_between_members_as_percent_of_their_mean_size": 77.8}}}, {"quantity": "the crystal's ionisation energy through the film's faces, as their mean, in eV", "methods_and_checks": ["Single points, in VASP unless another code is named, on r²SCAN+rVV10 structures that the learned potential PET-MAD searched, at 0 K with static nuclei. One-shot HSE06 is HSE06's energy and levels on r²SCAN+rVV10's orbitals, without self-consistency. The crystals' ionisation energies in HSE06, one-shot or self-consistent, against 9 from photoemission on oxides and GaN: 7% off on average (our mark is 10%), and 3 are too large in size; the changes between them are 71% off (mark 50%), and 24 of 27 go the right way. This missed our marks. A search with twice the effort, from another seed, found a lower form, by over 0.02 J/m², in 3 of 34 films with an ending or moved ions that keep their phase. The largest gain was 0.09 J/m², or 8% of their mean surface energy. The records give the forms so found, but a film with no such start may have missed as much. One-shot gaps are wider than self-consistent ones by 10% in TiO2, 32% in CeO2, and within 5% of them in our other compounds that had both."], "members": [{"member": "HfO2", "note": "The bare film that its change counts from is only metastable, 0.36 J/m² over one that has left the phase, in r²SCAN+rVV10.", "r²SCAN+rVV10": 6.54, "one-shot HSE06": 7.3}, {"member": "ZrO2", "note": "The bare film that its change counts from is only metastable, 0.37 J/m² over one that has left the phase, in r²SCAN+rVV10.", "r²SCAN+rVV10": 6.4, "one-shot HSE06": 7.14}, {"member": "Hf0.5Zr0.5O2", "note": "The bare film that its change counts from is only metastable, 0.35 J/m² over one that has left the phase, in r²SCAN+rVV10.", "r²SCAN+rVV10": 6.45, "one-shot HSE06": 7.2}], "agreement": {"margin": 0.05, "one-shot HSE06 against r²SCAN+rVV10": {"on_each_member's_sign": {"agree": 3, "disagree": 0}, "on_each_pair's_order": {"agree": 2, "disagree": 0, "too_close_to_tell": 1}, "mean_difference": 0.75, "mean_absolute_difference_as_percent_of_the_mean_size": 11.6, "mean_absolute_difference_in_changes_between_members_as_percent_of_their_mean_size": 14.3}}}, {"quantity": "the energy of the change from the bare film, in eV for each pair of charges", "methods_and_checks": ["Single points, in VASP unless another code is named, on r²SCAN+rVV10 structures that the learned potential PET-MAD searched, at 0 K with static nuclei. One-shot HSE06 is HSE06's energy and levels on r²SCAN+rVV10's orbitals, without self-consistency. It hasn't been checked against measurements. A search with twice the effort, from another seed, found a lower form, by over 0.02 J/m², in 3 of 34 films with an ending or moved ions that keep their phase. The largest gain was 0.09 J/m², or 8% of their mean surface energy. The records give the forms so found, but a film with no such start may have missed as much."], "members": [{"member": "HfO2", "note": "The bare film that its change counts from is only metastable, 0.36 J/m² over one that has left the phase, in r²SCAN+rVV10.", "r²SCAN+rVV10": -1.595, "r²SCAN": -1.455, "PBEsol": -1.356, "LDA": -1.294, "one-shot HSE06": -1.267}, {"member": "ZrO2", "note": "The bare film that its change counts from is only metastable, 0.37 J/m² over one that has left the phase, in r²SCAN+rVV10.", "r²SCAN+rVV10": -1.459, "r²SCAN": -1.31, "PBEsol": -1.12, "LDA": -1.091, "one-shot HSE06": -1.01}, {"member": "Hf0.5Zr0.5O2", "note": "The bare film that its change counts from is only metastable, 0.35 J/m² over one that has left the phase, in r²SCAN+rVV10.", "r²SCAN+rVV10": -1.468, "r²SCAN": -1.318, "PBEsol": -1.179, "LDA": -1.129, "one-shot HSE06": -1.061}], "agreement": {"margin": 0.03, "all methods": {"on_each_member's_sign": {"agree": 3, "disagree": 0}, "on_each_pair's_order": {"agree": 2, "disagree": 0, "too_close_to_tell": 1}}, "r²SCAN against r²SCAN+rVV10": {"on_each_member's_sign": {"agree": 3, "disagree": 0}, "on_each_pair's_order": {"agree": 2, "disagree": 0, "too_close_to_tell": 1}, "mean_difference": 0.146, "mean_absolute_difference_as_percent_of_the_mean_size": 9.7, "mean_absolute_difference_in_changes_between_members_as_percent_of_their_mean_size": 7.4}, "PBEsol against r²SCAN+rVV10": {"on_each_member's_sign": {"agree": 3, "disagree": 0}, "on_each_pair's_order": {"agree": 2, "disagree": 0, "too_close_to_tell": 1}, "mean_difference": 0.289, "mean_absolute_difference_as_percent_of_the_mean_size": 19.2, "mean_absolute_difference_in_changes_between_members_as_percent_of_their_mean_size": 73.5}, "LDA against r²SCAN+rVV10": {"on_each_member's_sign": {"agree": 3, "disagree": 0}, "on_each_pair's_order": {"agree": 2, "disagree": 0, "too_close_to_tell": 1}, "mean_difference": 0.336, "mean_absolute_difference_as_percent_of_the_mean_size": 22.3, "mean_absolute_difference_in_changes_between_members_as_percent_of_their_mean_size": 49.3}, "one-shot HSE06 against r²SCAN+rVV10": {"on_each_member's_sign": {"agree": 3, "disagree": 0}, "on_each_pair's_order": {"agree": 2, "disagree": 0, "too_close_to_tell": 1}, "mean_difference": 0.395, "mean_absolute_difference_as_percent_of_the_mean_size": 26.2, "mean_absolute_difference_in_changes_between_members_as_percent_of_their_mean_size": 89.0}}}, {"quantity": "the mean surface stress, in N/m", "methods_and_checks": ["Single points, in VASP unless another code is named, on r²SCAN+rVV10 structures that the learned potential PET-MAD searched, at 0 K with static nuclei. One-shot HSE06 is HSE06's energy and levels on r²SCAN+rVV10's orbitals, without self-consistency. It hasn't been checked against measurements. A search with twice the effort, from another seed, found a lower form, by over 0.02 J/m², in 3 of 34 films with an ending or moved ions that keep their phase. The largest gain was 0.09 J/m², or 8% of their mean surface energy. The records give the forms so found, but a film with no such start may have missed as much."], "members": [{"member": "HfO2", "note": "The bare film that its change counts from is only metastable, 0.36 J/m² over one that has left the phase, in r²SCAN+rVV10.", "r²SCAN+rVV10": 2.46}, {"member": "ZrO2", "note": "The bare film that its change counts from is only metastable, 0.37 J/m² over one that has left the phase, in r²SCAN+rVV10.", "r²SCAN+rVV10": 2.29}, {"member": "Hf0.5Zr0.5O2", "note": "The bare film that its change counts from is only metastable, 0.35 J/m² over one that has left the phase, in r²SCAN+rVV10.", "r²SCAN+rVV10": 2.29}]}, {"quantity": "the vacuum's level beside the polarisation's negative face, over that beside its positive one, in eV", "methods_and_checks": ["Single points, in VASP unless another code is named, on r²SCAN+rVV10 structures that the learned potential PET-MAD searched, at 0 K with static nuclei. One-shot HSE06 is HSE06's energy and levels on r²SCAN+rVV10's orbitals, without self-consistency. It hasn't been checked against measurements. A search with twice the effort, from another seed, found a lower form, by over 0.02 J/m², in 3 of 34 films with an ending or moved ions that keep their phase. The largest gain was 0.09 J/m², or 8% of their mean surface energy. The records give the forms so found, but a film with no such start may have missed as much."], "members": [{"member": "HfO2", "note": "The bare film that its change counts from is only metastable, 0.36 J/m² over one that has left the phase, in r²SCAN+rVV10.", "r²SCAN+rVV10": 0.23, "r²SCAN": 0.23, "PBEsol": 0.21, "LDA": 0.22}, {"member": "ZrO2", "note": "The bare film that its change counts from is only metastable, 0.37 J/m² over one that has left the phase, in r²SCAN+rVV10.", "r²SCAN+rVV10": 0.23, "r²SCAN": 0.23, "PBEsol": 0.21, "LDA": 0.22}, {"member": "Hf0.5Zr0.5O2", "note": "The bare film that its change counts from is only metastable, 0.35 J/m² over one that has left the phase, in r²SCAN+rVV10.", "r²SCAN+rVV10": 0.18, "r²SCAN": 0.18, "PBEsol": 0.16, "LDA": 0.16}], "agreement": {"margin": 0.05, "all methods": {"on_each_member's_sign": {"agree": 3, "disagree": 0}, "on_each_pair's_order": {"agree": 0, "disagree": 0, "too_close_to_tell": 3}}, "r²SCAN against r²SCAN+rVV10": {"on_each_member's_sign": {"agree": 3, "disagree": 0}, "on_each_pair's_order": {"agree": 0, "disagree": 0, "too_close_to_tell": 3}, "mean_difference": 0.0, "mean_absolute_difference_as_percent_of_the_mean_size": 0.0, "mean_absolute_difference_in_changes_between_members_as_percent_of_their_mean_size": null}, "PBEsol against r²SCAN+rVV10": {"on_each_member's_sign": {"agree": 3, "disagree": 0}, "on_each_pair's_order": {"agree": 0, "disagree": 0, "too_close_to_tell": 3}, "mean_difference": -0.02, "mean_absolute_difference_as_percent_of_the_mean_size": 9.4, "mean_absolute_difference_in_changes_between_members_as_percent_of_their_mean_size": null}, "LDA against r²SCAN+rVV10": {"on_each_member's_sign": {"agree": 3, "disagree": 0}, "on_each_pair's_order": {"agree": 0, "disagree": 0, "too_close_to_tell": 3}, "mean_difference": -0.0133, "mean_absolute_difference_as_percent_of_the_mean_size": 6.2, "mean_absolute_difference_in_changes_between_members_as_percent_of_their_mean_size": null}}}, {"quantity": "the polar shift in the film's middle, as a percentage of the crystal's", "methods_and_checks": ["Single points, in VASP unless another code is named, on r²SCAN+rVV10 structures that the learned potential PET-MAD searched, at 0 K with static nuclei. One-shot HSE06 is HSE06's energy and levels on r²SCAN+rVV10's orbitals, without self-consistency. It hasn't been checked against measurements. A search with twice the effort, from another seed, found a lower form, by over 0.02 J/m², in 3 of 34 films with an ending or moved ions that keep their phase. The largest gain was 0.09 J/m², or 8% of their mean surface energy. The records give the forms so found, but a film with no such start may have missed as much."], "members": [{"member": "HfO2", "note": "The bare film that its change counts from is only metastable, 0.36 J/m² over one that has left the phase, in r²SCAN+rVV10.", "r²SCAN+rVV10": 111.0}, {"member": "ZrO2", "note": "The bare film that its change counts from is only metastable, 0.37 J/m² over one that has left the phase, in r²SCAN+rVV10.", "r²SCAN+rVV10": 112.0}, {"member": "Hf0.5Zr0.5O2", "note": "The bare film that its change counts from is only metastable, 0.35 J/m² over one that has left the phase, in r²SCAN+rVV10.", "r²SCAN+rVV10": 110.0}]}]}